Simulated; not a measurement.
{"film": "amorphous In–Ga–Zn oxide (In:Ga:Zn = 3:2:1)", "defect": "an oxygen vacancy", "method": "Plane-wave PAW DFT in VASP 6.6.1, with the potentials In_d, Ga_d_GW, Zn, O and H, at 450 eV, in a periodic amorphous cell of about 72 metal atoms, made self-consistent at the one k-point (¼, ¼, ¼). Each run begins with a rough one in PBEsol, which in a charged cell gives a BRMIX warning, as it starts from neutral atoms. Every run is a single point at a structure that r²SCAN relaxed in our DFT code, in a cell that a learned potential had quenched. A defect's structure is a minimum from a search about one site. It needn't be the lowest there, nor its charge the stable one. The cell has one defect for about 100 O, and a uniform background cancels any charge. Its O are matched to the perfect film's by the least movement, which also names any vacant site, and a distance from the defect is from the nearest of that site and its H. r²SCAN and LAK are meta-GGAs, and HSE06 is a screened hybrid. A quadrupole coupling, as NMR sees it, is C_Q = eQV_zz/h, where V_zz is the largest principal value in size of the electric field gradient at the nucleus, with the atoms at rest and no spin. η is that tensor's asymmetry, from 0 to 1, and near 1 the sign of C_Q means little. Q is 2.85783 for ²H, −25.58 for ¹⁷O, 772 for ¹¹⁵In, 107 for ⁷¹Ga and 122 for ⁶⁷Zn, in mb (Pyykkö, Mol. Phys. 116, 1328, 2018), the last good to 8%. The cores are frozen, so their polarisation is left out. The atoms described are any H, any hydroxyl's O, the nearest metal to any H on metal and, where electrons are trapped, the nearby metal or pair of metals whose spheres gain most s electrons in r²SCAN. Beside an H, those must also match the metals that hold the electrons in our DFT code. If that leaves no O or no metal, the most changed one is added, which is that within 4 Å whose 1s level the defect moves most, up or down. In, Ga and Zn count as bonded to O within 2.65, 2.35 and 2.5 Å, and to H within 2.45, 2.2 and 2.25, and H to O within 1.3.", "film's_making": "The film is modelled by 8 cubic, periodic and stoichiometric cells of 174 atoms, with no surface and no hydrogen of their own. A learned potential cooled each from a melt, at 10 K/ps from 1,900 to 700 K, at no pressure. r²SCAN relaxed the cells to zero pressure, though a cube keeps a shear stress of about 1 GPa, and aged them: it put a vacancy (neutral, and +2) or a proton at each O, or a hydride beside each metal atom, relaxed, undid that and relaxed again, and kept any form that was over 0.04 eV lower with no O–O or metal–metal bond. A wider search can still find lower ones. A sputtered or ALD film isn't made so, and its structure may differ.", "known_errors": "Against PySCF's r²SCAN with all electrons in 11 small molecules, the gradients at In, Ga and Zn were on average 10 to 12% too small with the usual potentials, and 2 to 4% with semicore ones, which free the next s and p shells. With either they were about 4% too small at O, and 3% too large at H. In four cells of amorphous InGaZnO₄, semicore potentials raised In's by 10%, Ga's by 9% and Zn's by 4%. No value here is corrected for that. In five defects' cells with the usual potentials, a cutoff of 600 eV or four k-points moved an element's in r²SCAN by under 1% on average. No larger cell was tried, and no second code has repeated a film.", "lab_check": "Against seven measured couplings of Zn, Ga and O in crystalline oxides and hydroxides, r²SCAN's median miss was 20%, which misses our bar of 15%, LAK's 20% and HSE06's 18%. r²SCAN's were 20 to 26% too small at three Ga, 43% at the one Zn, and up to 17% too large at three O. With semicore potentials, which we tried afterwards, its median miss was 18%. We found none at In or H, or in a film.", "series": "Quadrupole couplings: oxygen vacancies in amorphous In–Ga–Zn oxide (In:Ga:Zn = 3:2:1)", "cell": {"name": "cell 7, site 78", "atoms_with_no_defect": "In36 Ga24 Zn12 O102", "side_Å": 13.07, "film's_density_g/cm³": 6.15}, "charge": "+2", "metals_about_the_vacant_site_in_the_perfect_film": "InGaZn", "atoms_within_4_Å_of_the_defect_or_described_below,_by_their_numbers_in_this_cell,_xyz_in_Å": "the vacant site: 0.00 0.00 0.00; Ga 58: 0.09 -1.36 1.75; O 130: -1.56 -1.83 0.58; O 86: 0.62 -1.89 -1.57; In 18: -1.43 -1.48 -1.47; Zn 67: 1.72 -0.29 -1.88; O 104: 1.73 -0.44 2.09; O 94: -2.14 0.61 -1.63; O 107: -2.46 0.91 1.38; O 158: 0.67 1.12 -2.79; In 1: -0.73 2.35 -1.88; O 111: 0.93 -2.89 1.36; O 139: 2.95 0.98 -1.25; O 82: -1.11 -1.07 3.08; Ga 59: 1.36 -3.19 -0.38; O 165: 0.29 2.27 2.64; O 100: 0.56 3.43 -0.45; Ga 50: -1.59 2.03 2.46; Zn 62: 2.10 1.45 2.53; Zn 71: 2.34 2.71 -0.50; In 28: -2.99 -1.02 1.94; Zn 60: -3.60 1.00 -0.18", "nuclei": [{"nucleus": "¹⁷O of atom 130", "is": "the most changed O within 4 Å", "neighbours_(and_how_many_O_each_metal_has)": "Ga at 2.08 Å (4 O), In at 2.09 Å (5 O), In at 2.14 Å (5 O), In at 2.50 Å (6 O)", "from_the_defect_Å": 2.47, "in_the_perfect_film": "In at 2.02 Å (5 O), In at 2.06 Å (5 O), In at 2.10 Å (6 O)", "moved_from_there_Å": 0.6, "in_the_perfect_film_in_r²SCAN": {"C_Q_MHz": 5.36, "η": 0.51}, "C_Q_MHz": {"r²SCAN": 3.8, "LAK": 3.64, "HSE06": 3.95}, "η": {"r²SCAN": 0.32, "LAK": 0.38, "HSE06": 0.3}}, {"nucleus": "⁷¹Ga of atom 58", "is": "the most changed metal within 4 Å", "neighbours": "O at 1.80, 1.81, 1.91 and 2.08 Å; nearest metal Ga at 3.08 Å", "from_the_defect_Å": 2.22, "in_the_perfect_film": "O at 1.82, 1.85, 1.87 and 1.87 Å; nearest metal Ga at 3.18 Å", "moved_from_there_Å": 0.61, "in_the_perfect_film_in_r²SCAN": {"C_Q_MHz": 11.4, "η": 0.92}, "C_Q_MHz": {"r²SCAN": 38.2, "LAK": 38.3, "HSE06": 39.7}, "η": {"r²SCAN": 0.8, "LAK": 0.8, "HSE06": 0.8}}], "other_atoms_within_4_Å": {"columns": "the atom (and its neighbours), its distance from the defect in Å, C_Q in MHz in the perfect film in r²SCAN, the same here in r²SCAN, LAK and HSE06, and η here in r²SCAN", "rows": ["O 86 (In2GaZn) 2.53 -1.97 -2.19 -2.09 -2.28 0.69", "In 18 (5 O) 2.54 -114 -273 -270 -288 0.56", "Zn 67 (4 O) 2.57 -21.0 23.5 23.8 -24.7 0.99", "O 104 (Ga2Zn) 2.74 4.95 -5.48 -5.25 -5.67 0.94", "O 94 (In2GaZn) 2.76 -1.23 1.89 1.82 2.01 0.08", "O 107 (InGaZn) 2.96 5.00 4.52 4.03 4.79 0.89", "O 158 (In2Zn) 3.08 -3.75 3.82 3.58 4.02 0.88", "In 1 (5 O) 3.09 -344 -309 -307 -328 0.39", "O 111 (Ga2Zn) 3.33 5.55 6.26 5.96 6.39 0.42", "O 139 (In2Zn2) 3.35 -2.42 3.02 2.76 3.17 0.93", "O 82 (In2Ga) 3.44 4.77 4.91 4.49 5.21 0.21", "Ga 59 (4 O) 3.49 -18.8 -23.6 -23.5 -24.6 0.18", "O 165 (In2GaZn) 3.50 -3.11 -2.76 -2.62 -2.84 0.81", "O 100 (In2Zn2) 3.50 2.34 2.45 2.39 2.52 0.57", "Ga 50 (4 O) 3.56 22.7 20.6 20.6 21.5 0.91", "Zn 62 (4 O) 3.59 18.6 15.9 16.3 16.2 0.25", "Zn 71 (4 O) 3.62 25.1 25.0 25.5 25.4 0.64", "In 28 (5 O) 3.71 214 -233 -230 -247 0.58", "Zn 60 (4 O) 3.74 -24.4 -25.0 -25.3 -26.2 0.55"]}, "run_times": ["r²SCAN ground state, with core levels and field gradients, in VASP, 2 runs (173 to 174 atoms): 614 to 1,096 s each on 16 vCPUs (Intel Xeon).", "LAK ground state, with core levels and field gradients, in VASP (173 atoms): 658 s on 16 vCPUs (Intel Xeon).", "HSE06 ground state, with core levels and field gradients, in VASP (173 atoms): 3,312 s on 16 vCPUs (Intel Xeon)."]}